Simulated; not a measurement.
{"formula": "Ti4O7", "space_group": "P1", "property": "relaxed structure and ground state", "method": {"name": "r²SCAN+U (U = 1.4 eV on Ti)", "program": "dft", "in_general": "The crystal is relaxed with density functional theory in a plane-wave PAW code, using r²SCAN+U, with spin. That is r²SCAN, a meta-GGA functional, with Dudarev's U of 1.4 eV on Ti, 1 eV on V, 1 eV on Cr, 1.7 eV on Mn, 2.5 eV on Fe, 2.3 eV on Co, 2.4 eV on Ni, 2.7 eV on Mo and 3 eV on W. DFT starts from a learned potential's guess (PET-MAD or PET-OMat) where that lies near the starting structure, and from the starting structure too where the guess goes far. A few collinear magnetic orders are tried wherever a moment survives, and the relaxation keeps the starting symmetry unless such an order, or an order of the orbitals, lowers it. All this is at 0 K, for perfectly ordered crystals, without zero-point energy, spin–orbit coupling or long-range dispersion forces. Each U acts on the metal's d orbitals, made orthogonal to its neighbours' orbitals. Shinagawa et al. fitted the values to oxides' enthalpies and cathodes' voltages (2026, arXiv:2611.35542), and we refitted V's and Fe's to measured enthalpies, since theirs act on other orbitals and are too strong on these. With a U the d electrons can settle in several states. So where a magnetic ion's electrons have a choice of orbitals, or a magnet has little or no gap, the DFT code searches for the lowest state within the cell. Where its orbitals have less symmetry than the crystal, the atoms are free to follow. Bonding puts some charge into orbitals that are formally empty, most often under 0.4 of an electron for each orbital and spin, but up to about 0.75 in those that point at the anions around trivalent or tetravalent Mn or Ni. So a d shell's printed occupations add up to more than its ion's count, by about 0.3 for a divalent ion in an oxide, 1 for a trivalent one, 2 for a tetravalent one, and 2 to 4.5 where it is formally empty.", "caveats": ["The reference energies of O₂, F₂, Cl₂ and each metal with a U, and most values of U, were fitted to measured formation enthalpies, which may have included this crystal's."]}, "caution": "Some of these results are doubtful; see the notes after them.", "structure": {"cell": {"a": 5.651, "b": 6.948, "c": 7.138, "alpha": 63.92, "beta": 71.25, "gamma": 75.47}, "sites": [["Ti", "1a", 0, 0, 0], ["Ti", "1a", 0.0019, 0.9982, 0.5052], ["Ti", "1a", 0.4323, 0.7323, 0.3201], ["Ti", "1a", 0.4498, 0.7482, 0.8139], ["Ti", "1a", 0.5157, 0.2787, 0.6556], ["Ti", "1a", 0.5365, 0.2651, 0.1543], ["Ti", "1a", 0.8978, 0.4734, 0.6713], ["Ti", "1a", 0.9143, 0.467, 0.1715], ["O", "1a", 0.0903, 0.701, 0.4903], ["O", "1a", 0.1259, 0.8873, 0.7602], ["O", "1a", 0.176, 0.2583, 0.7915], ["O", "1a", 0.2561, 0.4642, 0.0498], ["O", "1a", 0.3323, 0.8284, 0.0657], ["O", "1a", 0.3738, 0.0242, 0.3201], ["O", "1a", 0.5115, 0.4273, 0.3369], ["O", "1a", 0.5412, 0.5962, 0.6147], ["O", "1a", 0.6303, 0.9782, 0.6531], ["O", "1a", 0.6876, 0.2038, 0.8976], ["O", "1a", 0.7431, 0.5399, 0.9384], ["O", "1a", 0.802, 0.7434, 0.1792], ["O", "1a", 0.8828, 0.1532, 0.2176], ["O", "1a", 0.9146, 0.3208, 0.4752]], "relaxed_in": "r²SCAN+U (U = 1.4 eV on Ti)", "starting_structure": "a measured one from the Crystallography Open Database", "before_relaxation": {"space_group": "P-1", "cell": {"a": 5.594, "b": 6.913, "c": 7.13, "alpha": 64.09, "beta": 70.98, "gamma": 75.32}, "sites": [["Ti", "2i", 0.1813, 0.0987, 0.2582], ["Ti", "2i", 0.1875, 0.1005, 0.7573], ["Ti", "2i", 0.2826, 0.6281, 0.5915], ["Ti", "2i", 0.2828, 0.6319, 0.0892], ["O", "2i", 0.0271, 0.1692, 0.5218], ["O", "2i", 0.0862, 0.3862, 0.7631], ["O", "2i", 0.1762, 0.7792, 0.8001], ["O", "2i", 0.2091, 0.9468, 0.0622], ["O", "2i", 0.3536, 0.3404, 0.083], ["O", "2i", 0.3915, 0.5318, 0.3456], ["O", "2i", 0.4602, 0.8956, 0.373]]}}, "values": {"volume_Å3_per_atom": 10.74, "density_g_per_cm3": 4.26, "formation_energy_eV_per_atom": -3.238, "band_gap_eV": 0.64, "least_direct_gap_eV": 0.66, "magnetic_order": "antiferromagnetic", "net_spin_moment_μB_per_formula_unit": 0.0, "largest_atomic_spin_moment_μB": 0.61}, "measured": ["Measured at an unlisted temperature, in space group P-1: a = 5.594 Å, b = 6.913 Å, c = 7.130 Å, α = 64.09°, β = 70.98° and γ = 75.32° (Hodeau and Marezio, Journal of Solid State Chemistry, 1979; COD 1008049). The relaxed volume is 1.7% larger. The relaxed crystal is less symmetric than the measured one: its cell's shape differs by strains of up to 0.7%, and its atoms are displaced by up to 0.10 Å."], "notes_on_the_results": {"notes": ["Relaxed Ti₄O₇: space group P1, 22 atoms in the primitive cell, 10.74 Å³ per atom, 4.26 g/cm³", "The crystal began in space group P-1 with 22 atoms in the primitive cell, and lost some of that symmetry.", "Neighbours: Ti1, Ti2, Ti5 and Ti7 have 6 O at 1.86 to 2.23 Å [TiO₆ octahedron, uneven bonds, angles 74 to 105°]. Ti3, Ti4, Ti6 and Ti8 have 6 O at 1.83 to 2.23 Å [TiO₆ octahedron, uneven bonds, angles 75 to 109°]. O1, O2, O3, O5, O6 and O9 have 3 Ti at 1.83 to 2.10 Å. O4 has 3 Ti (1 at 1.85, 1 at 1.93 and 1 at 2.21 Å, the nearest two 130° apart). O7, O8, O10, O11, O13 and O14 have 4 Ti at 1.94 to 2.23 Å. O12 has 3 Ti (1 at 1.89, 1 at 2.01 and 1 at 2.04 Å). The shortest Ti–Ti distance is 2.87 Å.", "Formation energy: −3.238 eV per atom, from Ti's fitted energy and O₂'s fitted energy.", "Magnetism: antiferromagnetic, with no net moment. Spins are opposed in all of the Ti5–Ti7 pairs at 2.87 Å and in none of the Ti2–Ti5 pairs at 3.12 Å. The moments within atomic spheres, whose radii are about 0.4 of each atom's shortest bond and so grow with it, are Ti7 ±0.51, Ti6 ±0.04, Ti5 ±0.56, Ti1 ±0.61, Ti4 ±0.10, Ti2 ±0.60, Ti3 ±0.07 μB.", "This is the lowest state found from 38 collinear starts. On the structure relaxed from parallel spins, rougher runs with fewer k-points give the states these energies in meV per magnetic atom, by the share of pairs that are opposed: this order (all of Ti5–Ti7 at 2.88 Å, none of Ti2–Ti5 at 3.11 Å, all of Ti1–Ti7 at 3.13 Å, none of Ti5–Ti7 at 3.40 Å, none of Ti2–Ti7 at 3.45 Å, all of Ti1–Ti5 at 3.51 Å, all of Ti1–Ti2 at 3.60 Å, all of Ti2–Ti7 at 3.83 Å and none of Ti1–Ti5 at 3.83 Å), −0.7; parallel, 0; all of Ti5–Ti7 at 2.88 Å, none of Ti2–Ti5 at 3.11 Å, all of Ti1–Ti7 at 3.13 Å, all of Ti5–Ti7 at 3.40 Å, none of Ti2–Ti7 at 3.45 Å, none of Ti1–Ti5 at 3.51 Å, none of Ti1–Ti2 at 3.60 Å, all of Ti2–Ti7 at 3.83 Å and none of Ti1–Ti5 at 3.83 Å, +0.2. With each relaxed and with the full k-points, this state lies 1.4 meV per magnetic atom below parallel spins. The list leaves out further states, from +1.4 up. The atoms that count as magnetic here are half of the Ti.", "Occupations of the d shells' natural orbitals, out of 1 for each spin, with U = 1.4 eV on Ti: Ti7, majority 0.79, 0.26, 0.22, 0.14, 0.12 and minority 0.23, 0.21, 0.13, 0.11, 0.08; Ti6, majority 0.29, 0.28, 0.23, 0.19, 0.15 and minority 0.28, 0.27, 0.20, 0.16, 0.14; Ti8, majority 0.29, 0.27, 0.22, 0.17, 0.15 and minority 0.28, 0.27, 0.19, 0.17, 0.15; Ti5, majority 0.82, 0.25, 0.20, 0.18, 0.13 and minority 0.22, 0.20, 0.13, 0.11, 0.07. Other sites are left out.", "These electrons may settle in several states, and this is the lowest that a search found in this cell. Their orbitals have less symmetry than the starting structure, and the atoms were free to follow.", "Band gap (r²SCAN+U): 0.64 eV, indirect. The least direct gap is 0.66 eV. That is in the zone of the magnetic cell, which is twice as large as the crystal's primitive cell and folds its bands."]}, "run_times": {"this_calculation": ["The learned potential PET-MAD, first guess at the structure, which DFT may not use (22 atoms): 12 s on 4 vCPUs (AMD EPYC).", "r²SCAN+U single point, 51 runs (spin-polarised): from 15 s (22 atoms, 36 k-points) to 5.9 min (44 atoms, 96 k-points) on 16 vCPUs, summing to 64 min.", "r²SCAN+U single point (22 atoms, 64 k-points, light settings): 44 s on 4 vCPUs (Intel Xeon 6975P-C).", "r²SCAN+U search for the lowest filling of the orbitals, 2 runs (22 atoms, 12 k-points, spin-polarised, light settings): 48 s to 2.5 min each on 4 vCPUs (AMD EPYC).", "r²SCAN+U search for the lowest filling of the orbitals (44 atoms, 8 k-points, spin-polarised, light settings): 37 s on 16 vCPUs (Intel Xeon).", "r²SCAN+U relaxation, 6 runs: from 78 s (22 atoms, 80 k-points, spin-polarised, 2 steps) to 23 min (22 atoms, 175 k-points, spin-polarised, 15 steps) on 16 vCPUs, summing to 57 min.", "r²SCAN+U relaxation (22 atoms, 175 k-points, 8 steps): 49 s on one H100 GPU.", "r²SCAN+U single point with band energies, 3 runs (44 atoms, 96 k-points, spin-polarised): from 5.9 min (bands at 38 k-points) to 8.3 min (bands at 181 k-points) on 16 vCPUs (AMD EPYC), summing to 20 min.", "Together these used 38 vCPU-hours and 49 s of an H100."]}}